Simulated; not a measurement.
{"formula": "FrAl5S8", "space_group": "C2/m", "property": "electric field gradients and quadrupole couplings", "method": {"name": "r²SCAN", "program": "dft", "known_error": "In our tests on 74 crystals, 83 quadrupole couplings of various elements lay typically 10% from the measured ones, and within 25% four times in five, though small ones can be far off."}, "notes": ["The gradients are for atoms at rest. Vzz is the tensor's principal value of largest size. A coupling is the size of eQVzz/h, for the isotope's tabulated quadrupole moment Q (Stone, IAEA, INDC(NDS)-0833, 2021). A site's number counts its element's sites in the structure's order.", "We haven't compared a gradient at Fr with measurement, so the known error doesn't cover it.", "The values leave out spin–orbit coupling.", "The remaining notes are on the crystal's structure and ground state.", "Nearly all the compounds of Fr from which the hull is built are copies of like elements' compounds, so a missing competing phase is likelier than usual.", "The gap in r²SCAN is typically 20 to 30% too narrow, by our tests."], "caution": "Some of these results are doubtful; see the notes after them.", "structure": {"cell": {"a": 17.947, "b": 3.57, "c": 8.874, "beta": 104.49}, "sites": [["Fr", "2a", 0, 0, 0], ["Al", "2d", 0, 0.5, 0.5], ["Al", "4i", 0.1557, 0, 0.4654], ["Al", "4i", 0.2061, 0, 0.8439], ["S", "4i", 0.0789, 0, 0.648], ["S", "4i", 0.2601, 0, 0.345], ["S", "4i", 0.3296, 0, 0.0159], ["S", "4i", 0.4143, 0, 0.6672]], "relaxed_in": "r²SCAN", "starting_structure": "a guess, made by putting other elements into another crystal's structure, with its cell estimated from like compounds, by learned potentials and a fit to DFT's volumes"}, "values": {"sites": {"Fr": {"Vzz_1e21_V_per_m2": 18.0, "asymmetry": 0.87}, "Al1": {"Vzz_1e21_V_per_m2": -1.5, "asymmetry": 0.01, "Vzz_axis": "towards a neighbouring S", "isotope": "27Al", "quadrupole_coupling_size_MHz": 5.3, "highest_NQR_line_MHz": 1.59}, "Al2": {"Vzz_1e21_V_per_m2": 1.26, "asymmetry": 0.54, "Vzz_axis": "at 51° to its shortest bond (to S)", "isotope": "27Al", "quadrupole_coupling_size_MHz": 4.46, "highest_NQR_line_MHz": 1.27}, "Al3": {"Vzz_1e21_V_per_m2": 1.09, "asymmetry": 0.19, "Vzz_axis": "at 51° to its shortest bond (to S)", "isotope": "27Al", "quadrupole_coupling_size_MHz": 3.88, "highest_NQR_line_MHz": 1.16}, "S1": {"Vzz_1e21_V_per_m2": 4.59, "asymmetry": 0.11, "isotope": "33S", "quadrupole_coupling_size_MHz": 7.7, "highest_NQR_line_MHz": 3.86}, "S2": {"Vzz_1e21_V_per_m2": -4.58, "asymmetry": 0.1, "isotope": "33S", "quadrupole_coupling_size_MHz": 7.68, "highest_NQR_line_MHz": 3.85}, "S3": {"Vzz_1e21_V_per_m2": -4.81, "asymmetry": 0.29, "isotope": "33S", "quadrupole_coupling_size_MHz": 8.07, "highest_NQR_line_MHz": 4.09}, "S4": {"Vzz_1e21_V_per_m2": -4.49, "asymmetry": 0.24, "isotope": "33S", "quadrupole_coupling_size_MHz": 7.53, "highest_NQR_line_MHz": 3.8}}}, "ground_state": {"method": "r²SCAN", "program": "dft", "energy_above_hull_meV_per_atom": 49, "magnetic_order": "none"}, "notes_on_the_results": {"notes": ["By Löwdin's projections, Al1's p orbital along the axis of Vzz holds 0.58 electrons, and the two across it 0.56 each on average; Al2's p orbital along the axis of Vzz holds 0.53 electrons, and the two across it 0.56 each on average; Al3's p orbital along the axis of Vzz holds 0.53 electrons, and the two across it 0.56 each on average. These counts move charge from anions to cations, so they compare only between sites with like neighbours, and to about 0.03 electron. In our tests an imbalance of under 0.2 electron followed the gradient poorly.", "Where the asymmetry is near 1, Vzz's sign and axis say little."]}, "run_times": {"this_property": ["r²SCAN single point with electric field gradients (14 atoms, 192 k-points): 7 s on 16 vCPUs (AMD EPYC).", "r²SCAN single point (14 atoms, 192 k-points): 16 s on 16 vCPUs (Intel Xeon).", "Together these used 6.1 vCPU-minutes."]}}